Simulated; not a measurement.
{"formula": "NpBrCl2", "space_group": "Cc", "property": "refractive index and optical absorption", "method": {"name": "r²SCAN+rVV10 by independent particles, moved to HSE06's gap, without excitons, local fields, phonons or spin–orbit coupling", "program": "dft", "known_error": "We have no test on magnets, and in our tests on 54 other crystals with direct gaps over 1.2 eV, it missed the refractive index measured below the gap by 3% on average."}, "notes": ["Spin–orbit coupling, which is left out, splits a partly filled f shell, and may change the gap and this spectrum markedly.", "The onsets share the error of HSE06's gap. We have no test on such magnets, and in our tests on four magnetic dioxides of actinides HSE06 missed the measured gap by 0.3 eV on average.", "The remaining notes are on the crystal's structure and ground state.", "A partly filled 5f shell has several states in r²SCAN, and a calculation can end in one that is up to 0.1 eV per atom above the lowest, with another gap and another ranking of the magnetic orders.", "The ground state's moments on neptunium are the spins alone, without the orbital moments that spin–orbit coupling brings. The real moments on neptunium, and their order, may be quite different, or they may vanish.", "r²SCAN puts the filled 5f levels of neptunium too high and the empty ones too low, so the real gap may be much wider than r²SCAN's, as it was by 1.5 to 2 eV in our tests of three dioxides.", "r²SCAN+rVV10 can choose the wrong magnetic order, or give one to a crystal that really has none."], "caution": "Some of these results are doubtful; see the notes after them.", "structure": {"cell": {"a": 6.547, "b": 11.716, "c": 7.306, "beta": 109.88}, "sites": [["Np", "4a", 0, 0.0917, 0], ["Br", "4a", 0.2655, 0.0838, 0.7531], ["Cl", "4a", 0.2644, 0.2461, 0.2493], ["Cl", "4a", 0.2681, 0.426, 0.7478]], "relaxed_in": "r²SCAN+rVV10", "starting_structure": "a calculated one from the Alexandria database"}, "values": {"refractive_index_at_long_wavelengths": 1.83, "electronic_permittivity": 3.35, "refractive_index_at_589_nm": 1.88, "refractive_index_at_589_nm_by_polarisation": {"at 7° from a": 1.82, "along b": 1.85, "nearly perpendicular to the ab plane": 1.97}, "birefringence_at_long_wavelengths": 0.12, "birefringence_at_589_nm": 0.153, "abbe_number": 21, "onset_of_direct_absorption_at_1_per_μm_eV": 3.38, "onset_above_band_gap_eV": 0.25, "onset_of_direct_absorption_at_10_per_μm_eV": 4.28, "direct_absorption_at_589_nm_per_μm": 0, "efficiency_of_an_ideal_solar_cell_0.5_μm_thick_by_direct_absorption_percent": 1.8}, "ground_state": {"method": "r²SCAN+rVV10", "program": "dft", "energy_above_hull_meV_per_atom": 125, "magnetic_order": "ferromagnetic", "kind_of_order_is_decided_in_this_method": false}, "notes_on_the_results": {"notes": ["Every transition is moved up by 1.71 eV, which makes the least direct gap 3.29 eV, as in HSE06. The band gap in HSE06 is 3.13 eV, and without phonons nothing is absorbed between the two.", "The transition across r²SCAN+rVV10's least direct gap, at Γ, is weak: its Kane energy 2|p|²/m is 0.01 eV, as a mean over polarisations. No transition at that point up to 3.0 eV higher has a mean Kane energy of 1 eV.", "Some polarisation reaches 1 per μm at 3.35 eV, and at 3.47 eV all of them do, a spread of 0.12 eV. The first polarisation lies perpendicular to the ab plane and the last nearly perpendicular to the bc plane, 81° apart.", "Up to 10 eV, the mean ε₂, smoothed by 0.1 eV, has peaks of 1.7 at 4.5 eV, 3.3 at 7.8 eV and 3.5 at 8.7 eV.", "Sunlight (AM1.5G) offers 1.2 mA/cm² above the band gap of 3.13 eV, of which a film 500 nm thick on a mirror, with no reflection at its front, absorbs 0.7 by direct transitions. With only the radiative loss of a perfect absorber with that gap, a film's efficiency would be 1.8%. That is as uncertain as the absorption near the edge.", "The shift exceeds the gap that it corrects, so the strength of the absorption near the edge is uncertain. Where that absorption is strong, the index is uncertain too, even at long wavelengths. In a magnet one shift for all transitions is crude, and those within an ion's own shell, which colour many such crystals, are missing. With Np, spin–orbit coupling could lower the edge by anything from almost nothing to about 1.2 eV, and no value from this spectrum is corrected for that. If p, d or f levels of Np form a band edge, spin–orbit coupling mixes them, which can brighten a weak or forbidden transition, though not one that parity forbids, and can shrink the spread between polarisations. r²SCAN+rVV10 misplaces the f levels of Np, so the transitions from or to them are unreliable.", "The remaining notes are on the crystal's structure and ground state.", "The magnetic order is undecided, since the lowest states are too close to rank with confidence.", "The gap depends on the order: in r²SCAN+rVV10 and on the same k-points, another state, with opposed spins and no net moment, has a gap that is 0.21 eV wider."]}, "run_times": {"this_property": ["HSE06 single point with band energies, 2 runs (8 atoms, 30 k-points, bands at 4 k-points, spin-polarised): 4.8 to 5.6 min each on 16 vCPUs (Intel Xeon).", "PBEsol+U single point, 2 runs (8 atoms, 12 k-points, spin-polarised): 21 s to 3.0 min each on 4 vCPUs (Intel Xeon).", "PBEsol+U search for the lowest filling of the orbitals (8 atoms, 12 k-points, spin-polarised, light settings): 2.4 min on 4 vCPUs (Intel Xeon).", "r²SCAN+rVV10 single point with independent-particle optics, 2 runs (8 atoms, 160 k-points, spin-polarised): 2.3 min (1 k-point for the optics, 41 empty bands) and 5.0 min (70 empty bands, k·p interpolation between the k-points) on 16 vCPUs (AMD EPYC).", "Together these used 5.1 vCPU-hours."]}}